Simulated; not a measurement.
{"series": "elimination from an adsorbed fragment, as the face changes (reaction: Si₂H₅* → SiH* + SiH₄(g); crystal: Si; cover of the other sites: H; site's atoms: Ge and Ge)", "what_changes": "the face", "about": "These values are gathered from the members' own records, and the series may have further members that aren't given here. A pair of members is compared in the methods that have both. The methods disagree on it if two put it in opposite orders, each by more than any stated margin, and it's otherwise too close to tell if one is within that margin. Signs are counted likewise. A percentage is null where the mean size is within the margin. Agreement between methods doesn't show that they're right.", "quantities": [{"quantity": "the largest rise on the whole way from the reactants to the products, any desorption included, in eV", "methods_and_checks": ["Plane-wave PAW DFT on slabs in the DFT code, with no zero-point terms. A learned potential proposed the structures, r²SCAN+rVV10 converged them, and any other method is a single point on those. This sort of step hasn't been checked against measurements. Where 17 of our saddles' energies from the gas were set against experiments, mostly for small molecules on silicon and metals, r²SCAN+rVV10 was off by 0.38 eV on average (70% of their mean size), and too low in 16. On the same structures the error was 0.30 eV (55%) in rev-vdW-DF2, 0.28 eV (51%) in RPBE. RPBE has no dispersion term, so can put a state that dispersion binds, as it does a large adsorbed molecule, far too high. The methods' agreement is therefore also counted without it. A value “on a cluster” is a hybrid's on the slab, corrected to the named method on a cluster that is cut from it, and so isn't independent of that hybrid's."], "members": [{"member": "(001)-2×1, at the two atoms of one dimer (Ge–Si₂H₅ and Ge–H)", "r²SCAN+rVV10": 2.04, "CCSD(T) on a cluster": 2.11, "HSE06-D3(BJ)": 2.1, "rev-vdW-DF2": 1.84, "RPBE": 1.8, "ωB97M-V": 2.05}, {"member": "(110), at two bonded surface atoms (Ge–Si₂H₅ and Ge–H)", "note": "No saddle was found.", "r²SCAN+rVV10": 2.07, "CCSD(T) on a cluster": 2.2, "HSE06-D3(BJ)": 2.12, "rev-vdW-DF2": 1.81, "RPBE": 1.59, "ωB97M-V": 2.13}], "agreement": {"margin": 0.03, "all methods but CCSD(T) on a cluster and RPBE": {"on_each_member's_sign": {"agree": 2, "disagree": 0}, "on_each_pair's_order": {"agree": 0, "disagree": 0, "too_close_to_tell": 1}}, "all methods": {"on_each_member's_sign": {"agree": 2, "disagree": 0}, "on_each_pair's_order": {"agree": 0, "disagree": 1}}, "HSE06-D3(BJ) against r²SCAN+rVV10": {"on_each_member's_sign": {"agree": 2, "disagree": 0}, "on_each_pair's_order": {"agree": 0, "disagree": 0, "too_close_to_tell": 1}, "mean_difference": 0.055, "mean_absolute_difference_as_percent_of_the_mean_size": 2.7, "mean_absolute_difference_in_changes_between_members_as_percent_of_their_mean_size": null}, "rev-vdW-DF2 against r²SCAN+rVV10": {"on_each_member's_sign": {"agree": 2, "disagree": 0}, "on_each_pair's_order": {"agree": 0, "disagree": 0, "too_close_to_tell": 1}, "mean_difference": -0.23, "mean_absolute_difference_as_percent_of_the_mean_size": 11.2, "mean_absolute_difference_in_changes_between_members_as_percent_of_their_mean_size": null}, "ωB97M-V against r²SCAN+rVV10": {"on_each_member's_sign": {"agree": 2, "disagree": 0}, "on_each_pair's_order": {"agree": 0, "disagree": 0, "too_close_to_tell": 1}, "mean_difference": 0.035, "mean_absolute_difference_as_percent_of_the_mean_size": 1.7, "mean_absolute_difference_in_changes_between_members_as_percent_of_their_mean_size": null}, "CCSD(T) on a cluster against r²SCAN+rVV10": {"on_each_member's_sign": {"agree": 2, "disagree": 0}, "on_each_pair's_order": {"agree": 0, "disagree": 0, "too_close_to_tell": 1}, "mean_difference": 0.1, "mean_absolute_difference_as_percent_of_the_mean_size": 4.9, "mean_absolute_difference_in_changes_between_members_as_percent_of_their_mean_size": null}, "RPBE against r²SCAN+rVV10": {"on_each_member's_sign": {"agree": 2, "disagree": 0}, "on_each_pair's_order": {"agree": 0, "disagree": 0, "too_close_to_tell": 1}, "mean_difference": -0.36, "mean_absolute_difference_as_percent_of_the_mean_size": 17.5, "mean_absolute_difference_in_changes_between_members_as_percent_of_their_mean_size": null}}}, {"quantity": "the reaction energy, in eV", "methods_and_checks": ["Plane-wave PAW DFT on slabs in the DFT code, with no zero-point terms. A learned potential proposed the structures, r²SCAN+rVV10 converged them, and any other method is a single point on those. This sort of step hasn't been checked against measurements. Where 17 of our saddles' energies from the gas were set against experiments, mostly for small molecules on silicon and metals, r²SCAN+rVV10 was off by 0.38 eV on average (70% of their mean size), and too low in 16. On the same structures the error was 0.30 eV (55%) in rev-vdW-DF2, 0.28 eV (51%) in RPBE. RPBE has no dispersion term, so can put a state that dispersion binds, as it does a large adsorbed molecule, far too high. The methods' agreement is therefore also counted without it. A value “on a cluster” is a hybrid's on the slab, corrected to the named method on a cluster that is cut from it, and so isn't independent of that hybrid's."], "members": [{"member": "(001)-2×1, at the two atoms of one dimer (Ge–Si₂H₅ and Ge–H)", "r²SCAN+rVV10": 2.02, "CCSD(T) on a cluster": 2.05, "HSE06-D3(BJ)": 2.04, "rev-vdW-DF2": 1.81, "RPBE": 1.71, "ωB97M-V": 1.99}, {"member": "(110), at two bonded surface atoms (Ge–Si₂H₅ and Ge–H)", "r²SCAN+rVV10": 2.07, "CCSD(T) on a cluster": 2.2, "HSE06-D3(BJ)": 2.12, "rev-vdW-DF2": 1.81, "RPBE": 1.59, "ωB97M-V": 2.13}], "agreement": {"margin": 0.03, "all methods but CCSD(T) on a cluster and RPBE": {"on_each_member's_sign": {"agree": 2, "disagree": 0}, "on_each_pair's_order": {"agree": 0, "disagree": 0, "too_close_to_tell": 1}}, "all methods": {"on_each_member's_sign": {"agree": 2, "disagree": 0}, "on_each_pair's_order": {"agree": 0, "disagree": 1}}, "HSE06-D3(BJ) against r²SCAN+rVV10": {"on_each_member's_sign": {"agree": 2, "disagree": 0}, "on_each_pair's_order": {"agree": 1, "disagree": 0}, "mean_difference": 0.035, "mean_absolute_difference_as_percent_of_the_mean_size": 1.7, "mean_absolute_difference_in_changes_between_members_as_percent_of_their_mean_size": 60.0}, "rev-vdW-DF2 against r²SCAN+rVV10": {"on_each_member's_sign": {"agree": 2, "disagree": 0}, "on_each_pair's_order": {"agree": 0, "disagree": 0, "too_close_to_tell": 1}, "mean_difference": -0.235, "mean_absolute_difference_as_percent_of_the_mean_size": 11.5, "mean_absolute_difference_in_changes_between_members_as_percent_of_their_mean_size": 100.0}, "ωB97M-V against r²SCAN+rVV10": {"on_each_member's_sign": {"agree": 2, "disagree": 0}, "on_each_pair's_order": {"agree": 1, "disagree": 0}, "mean_difference": 0.015, "mean_absolute_difference_as_percent_of_the_mean_size": 2.2, "mean_absolute_difference_in_changes_between_members_as_percent_of_their_mean_size": 180.0}, "CCSD(T) on a cluster against r²SCAN+rVV10": {"on_each_member's_sign": {"agree": 2, "disagree": 0}, "on_each_pair's_order": {"agree": 1, "disagree": 0}, "mean_difference": 0.08, "mean_absolute_difference_as_percent_of_the_mean_size": 3.9, "mean_absolute_difference_in_changes_between_members_as_percent_of_their_mean_size": 200.0}, "RPBE against r²SCAN+rVV10": {"on_each_member's_sign": {"agree": 2, "disagree": 0}, "on_each_pair's_order": {"agree": 0, "disagree": 1}, "mean_difference": -0.395, "mean_absolute_difference_as_percent_of_the_mean_size": 19.3, "mean_absolute_difference_in_changes_between_members_as_percent_of_their_mean_size": 340.0}}}]}